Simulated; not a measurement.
{"formula": "Ca2ZnGe2O7", "space_group": "P-42_1m", "property": "vacancy", "of": {"defect": "Zn vacancy", "charge": 0}, "method": {"name": "r²SCAN supercell, relaxed in a fixed cell", "program": "dft", "known_error": "In 25 pure metals the vacancy's energy was 0.3 eV from the measured one on average and up to 1.1 eV off, and five vacancies other than O's in compounds with a gap were 0.2 to 1.1 eV too low; no alloy or metallic compound was checked, and of magnetic compounds only two oxides, whose O vacancies were 0.3 and 0.9 eV too high."}, "notes": ["Only the neutral defect was calculated, though in a crystal with a gap a charged one may cost less.", "The remaining notes are on the crystal's structure and ground state.", "The gap in r²SCAN is typically 20 to 30% too narrow, by our tests."], "caution": "Some of these results are doubtful; see the notes after them.", "structure": {"cell": {"a": 7.959, "c": 5.155}, "sites": [["Ca", "4e", 0.1661, 0.6661, 0.4917], ["Zn", "2a", 0, 0, 0], ["Ge", "4e", 0.3549, 0.8549, 0.0568], ["O", "2c", 0, 0.5, 0.7985], ["O", "4e", 0.3604, 0.8604, 0.7234], ["O", "8f", 0.0864, 0.1732, 0.7747]], "relaxed_in": "r²SCAN", "starting_structure": "a measured one from the Crystallography Open Database"}, "values": {"formation_energy_with_its_atom_put_in_its_element_eV": null, "element_as": null, "change_of_net_moment_muB": null}, "ground_state": {"method": "r²SCAN", "program": "dft", "energy_above_hull_meV_per_atom": 29, "magnetic_order": "none"}, "notes_on_the_results": {"notes": ["Those differ slightly, which adds to the error of any difference between the runs, and can by itself fail a check.", "Its energy isn't settled. Of the 59 atoms over 5.2 Å away, it moves 5 by more than the 0.5 Å that is allowed. The largest such move is O's 0.76 Å, so the supercell may be too small for it, or the crystal unstable. The crystal itself has a lower form, into which the defect lets it relax. With the atom put back, the supercell of 96 atoms relaxes to 7 meV per atom under the crystal, or 0.69 eV in all. There O has moved furthest, by 0.66 Å, and to within 0.1 Å the space group is I-4. In a supercell of 96 atoms that repeats every 11.3 Å, the calculation gave 6.16 eV for the vacancy, against hcp Zn (space group P6_3/mmc). The vacancy is set against the supercell relaxed without it, which lies 0.69 eV under the undistorted crystal. A lone vacancy's energy in this crystal may be very different, so nothing here counts as a value. A learned potential (PET-OMat) finds the crystal itself ready to distort, as DFT does, so DFT started from the undistorted crystal. There was no general search for other minima, and one may be lower. Two further starting structures for DFT had a new bond between two of the vacancy's anions. One of those gave the lowest form. Its lead over the other forms may include the crystal's own gain."]}, "run_times": {"this_property": ["The learned potential PET-OMat, relaxations of a supercell with a vacancy (95 atoms, 1 defect position): 2.4 min on 16 vCPUs (AMD EPYC).", "r²SCAN relaxation in a fixed cell, 6 runs (9 k-points): from 68 s (95 atoms, 10 steps) to 6.0 min (95 atoms, spin-polarised, 14 steps) on 16 vCPUs, summing to 14 min.", "r²SCAN single point, 10 runs: from 33 s (95 atoms, 16 k-points) to 2.7 min (95 atoms, 9 k-points, spin-polarised) on 16 vCPUs, summing to 16 min.", "r²SCAN single point, 2 runs (24 atoms): 14 s (36 k-points) and 20 s (64 k-points) on 4 vCPUs (AMD EPYC).", "r²SCAN single point, 2 runs (95 atoms, 9 k-points, spin-polarised): 4.8 to 6.7 min each on 16 vCPUs (Intel Xeon).", "Together these used 12 vCPU-hours.", "Its runs, timed or not, include those on the perfect crystal, but not any shared ones behind its element's energy."]}}